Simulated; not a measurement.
{"formula": "C10H19NO6", "space_group": "P1", "property": "electric field gradients and quadrupole couplings", "method": {"name": "r²SCAN+rVV10", "program": "dft", "known_error": "In our tests on 74 crystals, 83 quadrupole couplings of various elements lay typically 10% from the measured ones, and within 25% four times in five, though small ones can be far off."}, "notes": ["The gradients are for atoms at rest. Vzz is the tensor's principal value of largest size. A coupling is the size of eQVzz/h, for the isotope's tabulated quadrupole moment Q (Stone, IAEA, INDC(NDS)-0833, 2021). A site's number counts its element's sites in the structure's order.", "Our tests had no ²H, and no ¹⁴N in a molecule. Where water or a CH₃, NH₃ or NH₄ group turns, a measured coupling is an average, and can be far smaller.", "The remaining notes are on the crystal's structure and ground state.", "In a crystal of molecules, the gap in r²SCAN+rVV10 was typically 35 to 45% narrower than by G₀W₀ in our tests."], "caution": "Some of these results are doubtful; see the notes after them.", "values": {"sites": {"C1": {"Vzz_1e21_V_per_m2": -3.51, "asymmetry": 0.83}, "C2": {"Vzz_1e21_V_per_m2": 3.91, "asymmetry": 0.12}, "C3": {"Vzz_1e21_V_per_m2": 3.16, "asymmetry": 0.05}, "C4": {"Vzz_1e21_V_per_m2": 2.26, "asymmetry": 0.43}, "C5": {"Vzz_1e21_V_per_m2": 3.28, "asymmetry": 0.3}, "C6": {"Vzz_1e21_V_per_m2": 3.76, "asymmetry": 0.11}, "C7": {"Vzz_1e21_V_per_m2": 4.01, "asymmetry": 0.2}, "C8": {"Vzz_1e21_V_per_m2": 2.38, "asymmetry": 0.54}, "C9": {"Vzz_1e21_V_per_m2": 4.12, "asymmetry": 0.24}, "C10": {"Vzz_1e21_V_per_m2": 2.14, "asymmetry": 0.11}, "H1": {"Vzz_1e21_V_per_m2": 2.72, "asymmetry": 0.04, "isotope": "2H", "quadrupole_coupling_size_MHz": 0.188, "highest_NQR_line_MHz": 0.143}, "H2": {"Vzz_1e21_V_per_m2": 2.56, "asymmetry": 0.04, "isotope": "2H", "quadrupole_coupling_size_MHz": 0.177, "highest_NQR_line_MHz": 0.135}, "H3": {"Vzz_1e21_V_per_m2": 3.65, "asymmetry": 0.17, "isotope": "2H", "quadrupole_coupling_size_MHz": 0.252, "highest_NQR_line_MHz": 0.2}, "H4": {"Vzz_1e21_V_per_m2": 2.71, "asymmetry": 0.06, "isotope": "2H", "quadrupole_coupling_size_MHz": 0.187, "highest_NQR_line_MHz": 0.143}, "H5": {"Vzz_1e21_V_per_m2": 2.58, "asymmetry": 0.04, "isotope": "2H", "quadrupole_coupling_size_MHz": 0.178, "highest_NQR_line_MHz": 0.136}, "H6": {"Vzz_1e21_V_per_m2": 3.43, "asymmetry": 0.18, "isotope": "2H", "quadrupole_coupling_size_MHz": 0.237, "highest_NQR_line_MHz": 0.189}, "H7": {"Vzz_1e21_V_per_m2": 3.58, "asymmetry": 0.14, "isotope": "2H", "quadrupole_coupling_size_MHz": 0.248, "highest_NQR_line_MHz": 0.195}, "H8": {"Vzz_1e21_V_per_m2": 2.62, "asymmetry": 0.05, "isotope": "2H", "quadrupole_coupling_size_MHz": 0.181, "highest_NQR_line_MHz": 0.138}, "H9": {"Vzz_1e21_V_per_m2": 2.6, "asymmetry": 0.06, "isotope": "2H", "quadrupole_coupling_size_MHz": 0.18, "highest_NQR_line_MHz": 0.138}, "H10": {"Vzz_1e21_V_per_m2": 2.73, "asymmetry": 0.07, "isotope": "2H", "quadrupole_coupling_size_MHz": 0.189, "highest_NQR_line_MHz": 0.145}, "H11": {"Vzz_1e21_V_per_m2": 2.66, "asymmetry": 0.08, "isotope": "2H", "quadrupole_coupling_size_MHz": 0.184, "highest_NQR_line_MHz": 0.141}, "H12": {"Vzz_1e21_V_per_m2": 2.65, "asymmetry": 0.06, "isotope": "2H", "quadrupole_coupling_size_MHz": 0.183, "highest_NQR_line_MHz": 0.14}, "H13": {"Vzz_1e21_V_per_m2": 3.53, "asymmetry": 0.15, "isotope": "2H", "quadrupole_coupling_size_MHz": 0.244, "highest_NQR_line_MHz": 0.192}, "H14": {"Vzz_1e21_V_per_m2": 2.6, "asymmetry": 0.05, "isotope": "2H", "quadrupole_coupling_size_MHz": 0.18, "highest_NQR_line_MHz": 0.137}, "H15": {"Vzz_1e21_V_per_m2": 2.78, "asymmetry": 0.09, "isotope": "2H", "quadrupole_coupling_size_MHz": 0.192, "highest_NQR_line_MHz": 0.149}, "H16": {"Vzz_1e21_V_per_m2": 2.8, "asymmetry": 0.09, "isotope": "2H", "quadrupole_coupling_size_MHz": 0.194, "highest_NQR_line_MHz": 0.149}, "H17": {"Vzz_1e21_V_per_m2": 2.52, "asymmetry": 0.06, "isotope": "2H", "quadrupole_coupling_size_MHz": 0.174, "highest_NQR_line_MHz": 0.134}, "H18": {"Vzz_1e21_V_per_m2": 2.58, "asymmetry": 0.05, "isotope": "2H", "quadrupole_coupling_size_MHz": 0.179, "highest_NQR_line_MHz": 0.136}, "H19": {"Vzz_1e21_V_per_m2": 2.58, "asymmetry": 0.07, "isotope": "2H", "quadrupole_coupling_size_MHz": 0.178, "highest_NQR_line_MHz": 0.137}, "O1": {"Vzz_1e21_V_per_m2": -17.0, "asymmetry": 0.83, "isotope": "17O", "quadrupole_coupling_size_MHz": 10.5, "highest_NQR_line_MHz": 2.85}, "O2": {"Vzz_1e21_V_per_m2": -16.5, "asymmetry": 0.98, "isotope": "17O", "quadrupole_coupling_size_MHz": 10.2, "highest_NQR_line_MHz": 2.72}, "O3": {"Vzz_1e21_V_per_m2": -16.2, "asymmetry": 0.98, "isotope": "17O", "quadrupole_coupling_size_MHz": 10.0, "highest_NQR_line_MHz": 2.66}, "O4": {"Vzz_1e21_V_per_m2": -18.2, "asymmetry": 0.86, "isotope": "17O", "quadrupole_coupling_size_MHz": 11.3, "highest_NQR_line_MHz": 3.06}, "O5": {"Vzz_1e21_V_per_m2": -15.3, "asymmetry": 0.98, "isotope": "17O", "quadrupole_coupling_size_MHz": 9.49, "highest_NQR_line_MHz": 2.52}, "O6": {"Vzz_1e21_V_per_m2": -18.0, "asymmetry": 0.91, "isotope": "17O", "quadrupole_coupling_size_MHz": 11.1, "highest_NQR_line_MHz": 2.98}, "N": {"Vzz_1e21_V_per_m2": -10.5, "asymmetry": 0.06, "Vzz_axis": "at 72° to its shortest bond (to C)", "isotope": "14N", "quadrupole_coupling_size_MHz": 5.18, "highest_NQR_line_MHz": 3.95}}}, "structure": {"cell": {"a": 5.168, "b": 5.448, "c": 10.159, "alpha": 103.12, "beta": 91, "gamma": 104.83}, "sites": [["C", "1a", 0, 0, 0], ["C", "1a", 0.0028, 0.074, 0.2921], ["C", "1a", 0.0894, 0.3086, 0.2299], ["C", "1a", 0.1123, 0.8995, 0.8662], ["C", "1a", 0.2033, 0.2353, 0.0929], ["C", "1a", 0.5637, 0.3379, 0.6639], ["C", "1a", 0.7361, 0.6184, 0.5234], ["C", "1a", 0.7932, 0.4794, 0.7705], ["C", "1a", 0.8157, 0.851, 0.1902], ["C", "1a", 0.9713, 0.7614, 0.626], ["H", "1a", 0.0347, 0.9651, 0.6188], ["H", "1a", 0.1399, 0.6736, 0.6009], ["H", "1a", 0.1354, 0.54, 0.0414], ["H", "1a", 0.2243, 0.0722, 0.8343], ["H", "1a", 0.2508, 0.7842, 0.8826], ["H", "1a", 0.2654, 0.6784, 0.3158], ["H", "1a", 0.3569, 0.1457, 0.392], ["H", "1a", 0.3865, 0.176, 0.1079], ["H", "1a", 0.3915, 0.4205, 0.6862], ["H", "1a", 0.5027, 0.1303, 0.663], ["H", "1a", 0.5735, 0.7152, 0.5395], ["H", "1a", 0.6298, 0.9019, 0.1706], ["H", "1a", 0.7024, 0.9679, 0.8814], ["H", "1a", 0.7237, 0.4723, 0.8707], ["H", "1a", 0.7593, 0.6724, 0.2261], ["H", "1a", 0.7961, 0.6141, 0.4211], ["H", "1a", 0.8954, 0.1285, 0.3819], ["H", "1a", 0.9083, 0.3711, 0.2123], ["H", "1a", 0.9555, 0.3799, 0.7559], ["O", "1a", 0.2318, -0.0036, 0.3306], ["O", "1a", 0.2758, 0.4484, 0.0315], ["O", "1a", 0.2789, 0.5066, 0.324], ["O", "1a", 0.6363, 0.3521, 0.5305], ["O", "1a", 0.7696, 0.0751, 0.9728], ["O", "1a", 0.9381, 0.7885, 0.0665], ["N", "1a", 0.8941, 0.7524, 0.7628]], "relaxed_in": "r²SCAN+rVV10", "starting_structure": "a measured one from the Crystallography Open Database"}, "ground_state": {"method": "r²SCAN+rVV10", "program": "dft", "energy_above_hull_meV_per_atom": 200, "magnetic_order": "none"}, "notes_on_the_results": {"notes": ["By Löwdin's projections, N's p orbital along the axis of Vzz holds 1.66 electrons, and the two across it 1.14 each on average. These counts move charge from anions to cations, so they compare only between sites with like neighbours, and to about 0.03 electron. In our tests such counts followed large changes of a gradient, but not always those of about 10%.", "Where the asymmetry is near 1, Vzz's sign and axis say little."]}, "run_times": {"this_property": ["r²SCAN+rVV10 single point with electric field gradients (36 atoms, 144 k-points): 13 s on 16 vCPUs (AMD EPYC).", "r²SCAN+rVV10 single point (36 atoms, 144 k-points): 27 s on 16 vCPUs (AMD EPYC).", "Together these used 11 vCPU-minutes."]}}